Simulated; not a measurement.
{"formula": "MnPd5In4", "space_group": "P4/mmm", "property": "orbital make-up of the electronic states", "method": {"name": "r²SCAN, with Löwdin's projections of the states", "program": "our DFT code", "known_error": "In our tests on 61 crystals, our DFT code and VASP agreed within 0.05 eV on a centre and 1 point on a share nine times in ten, but another choice of orbitals often changes a share by 10 to 60% of itself, and typically moves a centre by 0.1 eV, or by 0.3 for an early metal's d and 0.7 for a metal's p."}, "notes": ["Our DFT code projects the states on free atoms' orbitals, made orthogonal by Löwdin's method, and our own script averages over energy, so counts and shares are approximate.", "A shell's centre is the mean energy of the middle 80% of its filled states, over all its element's atoms, and its marks are the means around their 10% and 90% points. Its count includes its share of the bonds, so a formally empty shell has one too.", "Energies are from the Fermi level, and states are counted down to −12 eV, or −17 for In 5s and In 5p. A shell may have gaps between its marks, so its centre is a mean and needn't be a level. Weight in a distant band can pull a mark far out, and the centre too.", "Densities of states are of both spins, and are converged to about 5%, except beside narrow peaks and in dips. Those at the Fermi level are averaged over about 0.1 eV, so beside a steep edge they take in its tail.", "The rest of the states lies in shells that aren't named, such as most elements' outer s, or in no orbital, as between the atoms. Most metals' empty p shells aren't projected on, so their neighbours' counts and shares take in part of that weight.", "These states are calculated without spin–orbit coupling, which would split In 5p.", "The remaining notes are on the crystal's structure and ground state.", "r²SCAN can give a metal moments that are too large, or that the real one lacks, and can choose the wrong order."], "structure": {"cell": {"a": 3.249, "c": 16.066}, "sites": [["Mn", "1a", 0, 0, 0], ["Pd", "1d", 0.5, 0.5, 0.5], ["Pd", "2h", 0.5, 0.5, 0.0922], ["Pd", "2h", 0.5, 0.5, 0.2946], ["In", "2g", 0, 0, 0.1919], ["In", "2g", 0, 0, 0.3972]], "relaxed_in": "r²SCAN", "starting_structure": "a calculated one from the Alexandria database"}, "values": {"filled_shells": {"Mn 3d": {"electrons_per_atom": 5.4, "centre_eV": -3.2, "lower_mark_eV": -4.8, "upper_mark_eV": -1.6}, "Pd 4d": {"electrons_per_atom": 9.4, "centre_eV": -3.33, "lower_mark_eV": -4.9, "upper_mark_eV": -1.9}, "In 5s": {"electrons_per_atom": 1.0, "centre_eV": -6.75, "lower_mark_eV": -9.0, "upper_mark_eV": -2.3}, "In 5p": {"electrons_per_atom": 2.1, "centre_eV": -3.89, "lower_mark_eV": -7.6, "upper_mark_eV": -0.6}}, "states_at_the_fermi_level_per_eV_per_atom": 0.35, "mean_states_per_eV_per_atom_in_ranges_from_the_fermi_level": {"−1.5 to 0 eV": 0.4, "−0.3 to 0 eV": 0.38, "0 to 0.3 eV": 0.35, "0 to 1.5 eV": 0.31}, "shares_at_the_fermi_level_percent": {"In 5p": 37, "Pd 4d": 31, "In 5s": 10, "Mn 3d": 8, "the rest": 15}, "states_at_the_fermi_level_per_eV_per_atom_of_its_element": {"Mn 3d": 0.27, "Pd 4d": 0.22, "In 5s": 0.086, "In 5p": 0.32}}, "ground_state": {"method": "r²SCAN", "program": "our DFT code", "energy_above_hull_meV_per_atom": 18, "magnetic_order": "ferromagnetic"}, "notes_on_the_results": {"notes": ["Within 1.5 eV of the Fermi level the density of states, per eV and atom and averaged over about 0.1 eV, is highest (0.56) at −1.00 eV. It stays above half of that from −1.28 to +0.62 eV. Within 1.5 eV of the Fermi level it is lowest (0.24) at −1.40 eV."]}, "run_times": {"this_property": ["Our DFT code, r²SCAN single point with density of states (10 atoms, 363 k-points, 1,600-point k-mesh for the density of states, spin-polarised): 44 s on 16 vCPUs (AMD EPYC)."]}}